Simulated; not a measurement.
{"step": "cyclo[BBB]* → BBB*", "face": "Mo(321)", "about": "Part of a survey of atoms and small clusters of C, B, Si and P, some with N or O, which a precursor or co-reactant might leave in the thermal atomic layer deposition of Mo on itself. The slab was cut from the crystal at rev-vdW-DF2's lattice (a = 3.149 Å), and is 8.2 Å thick, with its lowest 45% of atoms held. It has narrow (110) terraces, between close-packed steps. In rev-vdW-DF2's tests of this slab with Cl, CO and an adatom, a finer k-mesh than the energies' moved an energy of adsorption by up to 0.02 eV (0.9%), a wider cell (where the site was the same) by 0.010 eV (0.5%), and more held layers by 0.007 eV (0.4%), where the percentages are of those energies' mean size.", "method": "Plane-wave PAW DFT in our DFT code. rev-vdW-DF2 made the structures and vibrations, from starts that learned potentials proposed, and r²SCAN+rVV10, optB88-vdW and RPBE are single points on those structures. optB88-vdW is close kin to rev-vdW-DF2, so their agreement shows little, and RPBE has no dispersion, so it binds large fragments too weakly. A star marks what is adsorbed. Each fragment is alone in its cell on a clean face, where a film that grows is crowded and rough. Energies are electronic, with no zero-point energy unless they say so. The slab is Mo66, with its lowest 30 atoms held, in a cell of 1.11 nm² by 22.5 Å, with a dipole correction. Its k-mesh is 2×2 shifted for structures and 3×3 for energies, which are extrapolated from a Gaussian smearing of 0.2 eV. Each energy had a search for lower electronic states. rev-vdW-DF2's also tested for a magnet, and the other methods have spin only where it found one. Wavenumbers are with the slab held still, so by the reduced mass the stretch of a bond to one of its atoms is too low, by up to about half where that atom is much the lighter. Reactants and products are each at their lowest found, and apart, from runs that aren't among those timed here. Atoms count as bonded within 1.22 times the sum of their covalent radii plus 0.1 Å, and hollows of different stacking aren't told apart.", "search": "The learned potential PET-MAD began 18 scans and 40 guesses with the bonds half made, and refined the lowest, which it also tried at 24 other places. Another learned potential climbed from 32 copies of the lowest tops. DFT tried 1 of the lowest paths, and a lower one may exist. Moves between sites and conformers are taken to be faster than the step. One calculator jumped between all these structures, which is the likely cause of any warning on its trajectory's energy.", "known_errors": ["Against 15 barriers of small molecules on Ru, Rh, Ir and NiAl, derived from measurements (three are those of functionals that match molecular beams, one of them RPBE), the mean absolute error was 0.41 eV (46% of the mean size) in rev-vdW-DF2, 0.50 (55%) in r²SCAN+rVV10, 0.35 (39%) in optB88-vdW and 0.16 (18%) in RPBE. On average rev-vdW-DF2 put the 7 from the gas 0.56 eV (77%) too low, the 5 splittings on the surface 0.29 eV (31%) too low and the 3 recombinations 0.28 eV (22%) too high. In rev-vdW-DF2, 29 differences between them of over 0.2 eV (0.87 on average) were 58% off, and 86% had the right sign. So rev-vdW-DF2 missed our pass mark (0.2 eV and 25%, with differences under 50% off and 85% right in sign). RPBE met it. Trends between faces are barely tested. No measured case had a halogen, a precursor or a large ligand, or was on Mo or a silicide.", "No measured case had B, Si, P, a bare cluster or a C–C scission, and the error in an energy of formation grows with each atom.", "A random 162 steps were searched again on PET-MAD alone, about three times as hard and from another seed. In rev-vdW-DF2 its top was over 0.1 eV lower (about 14% of a typical barrier) in 24, and that much higher in 11. Only 10 of the lower ones were converged saddles that lead to the products, and those were at most 0.5 eV lower.", "As a test of the program alone, VASP made r²SCAN+rVV10 single points on the same structures for 1099 steps of smaller fragments without spin. Its barriers differed from our DFT code's by a mean 0.004 eV (0.6% of their mean size), and by at most 0.03."], "outcome": "The top is a saddle that was converged on DFT's forces, with a negative curvature along its mode. DFT relaxations from its two sides gave the structures before and after it. Those could stop at 0.05 eV/Å, so either may be a shelf and no true minimum.", "top_above_the_reactants_eV": {"rev-vdW-DF2": 0.18, "r²SCAN+rVV10": 0.13, "optB88-vdW": 0.2, "RPBE": 0.15, "range": "0.07 eV, 42% of their mean size (0.07 eV without RPBE)"}, "reaction_energy_eV": {"rev-vdW-DF2": -0.25, "r²SCAN+rVV10": -0.3, "optB88-vdW": -0.22, "RPBE": -0.27, "range": "0.08 eV, 31% of their mean size (0.08 eV without RPBE)", "signs": "agree"}, "rates": {"about": "By transition-state theory, at kT/h over the highest in free energy of the top and the two sides, with no tunnelling, diffusion or count of equivalent paths. Where two fragments meet, a constant is per site, and is to be multiplied by both coverages. The adsorbate's atoms vibrate harmonically on a rigid slab, with imaginary modes and those under 50 cm⁻¹ raised to that, which understates the entropy of what is loosely bound.", "°C": [200, 300, 400], "forward": {"rev-vdW-DF2_zero_point_change_to_the_top_eV": -0.04, "rev-vdW-DF2_prefactor_over_the_top_at_300_°C_per_s": "1.0e+13", "log10_rate_constant_per_s": {"rev-vdW-DF2": [11.5, 11.8, 12.0], "r²SCAN+rVV10": [12.0, 12.2, 12.4], "optB88-vdW": [11.3, 11.6, 11.9], "RPBE": [11.8, 12.1, 12.3], "range": [0.7, 0.6, 0.5], "range_without_RPBE": [0.7, 0.6, 0.5]}}, "backward": {"rev-vdW-DF2_zero_point_change_to_the_top_eV": -0.02, "rev-vdW-DF2_prefactor_over_the_top_at_300_°C_per_s": "6.8e+12", "log10_rate_constant_per_s": {"rev-vdW-DF2": [8.5, 9.3, 9.8], "r²SCAN+rVV10": [8.4, 9.2, 9.8], "optB88-vdW": [8.5, 9.3, 9.9], "RPBE": [8.6, 9.4, 9.9], "range": [0.2, 0.2, 0.1], "range_without_RPBE": [0.1, 0.1, 0.1]}}}, "in_rev-vdW-DF2": {"apart": {"cyclo[BBB]*": "B to 3 Mo (×2); B to 4 Mo", "BBB*": "B to 4 Mo (×2); B to 3 Mo"}, "along_the_path": {"before": {"eV_against_the_top_on_the_structures_mesh": -0.09, "parting_B2–B3_Å": 1.74, "bonded": "B to 3 Mo (×2); B to 4 Mo"}, "top": {"eV_against_the_top_on_the_structures_mesh": 0.0, "parting_B2–B3_Å": 2.11, "bonded": "B to 3 Mo; B to 4 Mo; B to 5 Mo"}, "after": {"eV_against_the_top_on_the_structures_mesh": -0.45, "parting_B2–B3_Å": 3.01, "bonded": "B to 3 Mo; B to 4 Mo (×2)"}}, "at_the_top": {"bonds_to_the_slab_Å": {"B1–Mo(s)": [2.12, 2.23, 2.6], "B2–Mo(s)": [2.29, 2.31, 2.31, 2.32], "B3–Mo(s)": [2.16, 2.29, 2.56, 2.68, 2.79]}, "own_bonds_Å": {"B1–B2": 1.69, "B1–B3": 1.63, "B2–B3": 2.11}, "bader_charge_e": -1.51, "bader_charges_e": {"B1": -0.54, "B2": -0.51, "B3": -0.46}, "work_function_eV": {"clean": 4.45, "with_it": 4.71}, "d_band_centre_of_the_bonded_atoms_when_clean_eV": -0.2, "largest_move_of_a_slab_atom_Å": 0.25, "wavenumbers_cm-1": "186i 249 377 418 422 481 528 829 975", "structure_Å": "B1 0.00 0.00 0.92; B2 -0.38 1.53 0.31; B3 1.45 0.48 0.33; Mo(s) 0.28 0.45 -1.64; Mo(s) 0.28 -2.03 0.04; Mo(s) -1.94 -0.16 0.07; Mo(s) -1.70 2.37 -1.40; Mo(s) 1.24 2.85 -0.62; Mo(s) 2.31 -1.36 -1.42; Mo(s) 3.25 1.06 -0.71"}}, "run_times": ["a search for a fragment's poses with the learned potential PET-MAD (69 atoms): 307 s on 16 vCPUs (AMD EPYC).", "a search for a step's saddles with the learned potential PET-MAD (69 atoms): 202 s on 16 vCPUs (AMD EPYC).", "rev-vdW-DF2 search for a saddle and its ends in our DFT code, with the learned potential PET-MAD choosing the steps (69 atoms): 259 s on 16 vCPUs (AMD EPYC).", "rev-vdW-DF2 relaxation of a slab in our DFT code (66 atoms): 29 s on 16 vCPUs (AMD EPYC).", "rev-vdW-DF2 single point on a slab in our DFT code, with a search for lower electronic states, 3 runs (66 to 69 atoms): 15 to 291 s each on 16 vCPUs (AMD EPYC).", "r²SCAN+rVV10 single point on a slab in our DFT code, with a search for lower electronic states, 2 runs (66 to 69 atoms): 109 to 153 s each on 16 vCPUs (AMD EPYC).", "optB88-vdW single point on a slab in our DFT code, with a search for lower electronic states, 2 runs (66 to 69 atoms): 31 to 52 s each on 16 vCPUs (AMD EPYC).", "RPBE single point on a slab in our DFT code, with a search for lower electronic states, 2 runs (66 to 69 atoms): 29 to 70 s each on 16 vCPUs (AMD EPYC, Intel Xeon).", "searches for saddles and their ends with a learned potential, and not DFT (69 atoms): 22 s on one shared H100.", "rev-vdW-DF2 force constants of an adsorbate by finite differences in our DFT code (69 atoms): 566 s on 16 vCPUs (Intel Xeon)."]}